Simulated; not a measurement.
{"formula": "HfTaMn4", "space_group": "P-6m2", "property": "orbital make-up of the electronic states", "method": {"name": "r²SCAN, with Löwdin's projections of the states", "program": "our DFT code", "known_error": "In our tests on 61 crystals, our DFT code and VASP agreed within 0.05 eV on a centre and 1 point on a share nine times in ten, but another choice of orbitals often changes a share by 10 to 60% of itself, and typically moves a centre by 0.1 eV, or by 0.3 for an early metal's d and 0.7 for a metal's p."}, "notes": ["Our DFT code projects the states on free atoms' orbitals, made orthogonal by Löwdin's method, and our own script averages over energy, so counts and shares are approximate.", "A shell's centre is the mean energy of the middle 80% of its filled states, over all its element's atoms, and its marks are the means around their 10% and 90% points. Its count includes its share of the bonds, so a formally empty shell has one too.", "Energies are from the Fermi level, and states are counted down to −12 eV, or −17 for Hf 5d and Ta 5d. A shell may have gaps between its marks, so its centre is a mean and needn't be a level. Weight in a distant band can pull a mark far out, and the centre too.", "Densities of states are of both spins, and are converged to about 5%, except beside narrow peaks and in dips. Those at the Fermi level are averaged over about 0.1 eV, so beside a steep edge they take in its tail.", "The rest of the states lies in shells that aren't named, such as most elements' outer s, or in no orbital, as between the atoms. Most metals' empty p shells aren't projected on, so their neighbours' counts and shares take in part of that weight.", "These states are calculated without spin–orbit coupling, which would split Hf 5d and Ta 5d.", "The remaining notes are on the crystal's structure and ground state.", "A non-collinear magnetic order, of which none was calculated, may be lower.", "r²SCAN can give a metal moments that are too large, or that the real one lacks, and can choose the wrong order."], "caution": "The crystal's structure or ground state is in some doubt; see the notes after the results.", "structure": {"cell": {"a": 5.065, "c": 8.105}, "sites": [["Hf", "2g", 0, 0, 0.1862], ["Ta", "2h", "1/3", "2/3", 0.3251], ["Mn", "2i", "2/3", "1/3", 0.2508], ["Mn", "3j", 0.4948, 0.5052, 0], ["Mn", "3k", 0.8369, 0.1631, 0.5]], "relaxed_in": "r²SCAN", "starting_structure": "a calculated one, made by putting other elements into a structure from the Materials Project or the Crystallography Open Database and relaxing it with the learned potential PET-OMat"}, "values": {"filled_shells": {"Hf 5d": {"electrons_per_atom": 3.2, "centre_eV": -2.14, "lower_mark_eV": -4.5, "upper_mark_eV": -0.5}, "Ta 5d": {"electrons_per_atom": 4.1, "centre_eV": -2.0, "lower_mark_eV": -4.4, "upper_mark_eV": -0.5}, "Mn 3d": {"electrons_per_atom": 5.7, "centre_eV": -2.77, "lower_mark_eV": -4.2, "upper_mark_eV": -0.9}}, "states_at_the_fermi_level_per_eV_per_atom": 0.5, "mean_states_per_eV_per_atom_in_ranges_from_the_fermi_level": {"−1.5 to 0 eV": 1.04, "−0.3 to 0 eV": 0.62, "0 to 0.3 eV": 0.65, "0 to 1.5 eV": 1.09}, "shares_at_the_fermi_level_percent": {"Mn 3d": 50, "Ta 5d": 19, "Hf 5d": 14, "the rest": 17}, "states_at_the_fermi_level_per_eV_per_atom_of_its_element": {"Hf 5d": 0.43, "Ta 5d": 0.56, "Mn 3d": 0.38}}, "ground_state": {"method": "r²SCAN", "program": "our DFT code", "energy_above_hull_meV_per_atom": 2, "magnetic_order": "antiferromagnetic"}, "notes_on_the_results": {"notes": ["Within 1.5 eV of the Fermi level the density of states, per eV and atom and averaged over about 0.1 eV, is highest (1.51) at −1.10 eV. It stays above half of that from −2.23 to −0.38 eV, which reaches beyond those 1.5 eV. Within 1.5 eV of the Fermi level it is lowest (0.50) at the Fermi level.", "The remaining notes are on the crystal's structure and ground state.", "In its magnetic order, a distortion strains the crystal by up to 1.2% and shifts atoms by up to 0.06 Å, which is averaged out in the structure that is given."]}, "run_times": {"this_property": ["Our DFT code, r²SCAN single point with density of states (24 atoms, 140 k-points, 832-point k-mesh for the density of states, spin-polarised): 13 min on 16 vCPUs (Intel Xeon)."]}}